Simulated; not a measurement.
{"material": "amorphous SiO₂/largely crystalline HfO₂ with an oxide layer of 75% In and 25% La", "family": "dipole layers between amorphous silica and largely crystalline hafnia", "design": {"dopant": "La", "codopant": "In", "share": 75}, "added_cations_1e14_per_cm2": {"In": 5.44, "La": 1.81}, "method": "Learned potentials made this structure. NEP89 quenched the two films, and PET-MAD relaxed them, and then, with every mass set to 25 u, melted the middle of the stack at 5000 K, held it at 3200 K for 4.5 ps, cooled it to 1400 K in 9 ps and then to 100 K, and relaxed it. r²SCAN at 500 eV (PAW, Γ point, dipole correction) then relaxed it for up to 12 steps, towards 0.12 eV/Å. Atoms tagged 0 stayed where the potentials put them, and those tagged 2 moved as one body. The undoped stacks' and crystalline oxides' values were calculated beforehand in the DFT code, with the same PAW files. A threshold shift is the vacuum step of a blank, which is the same stack with a layer of HfO₂, less this stack's.", "check_against_measurements": "This method missed its check: for six elements, differences between mean shifts were 0.32 V off, where 0.25 was allowed and predicting no change gives 0.44. That supports a large change's direction, and not its size. The other quantities are unchecked. No measured shift was compared for In.", "limits": "There is no silicon channel, gate metal or fixed charge, and the layer was put at the interface by hand. The potentials have no explicit long-range electrostatics. PET-MAD's energies favour large dipoles more than r²SCAN's do, so it probably exaggerates differences between layers. The slab's free faces can set its gap. The melt's height is fixed by an assumed volume for each oxide, which the added thickness mostly repeats.", "note": "This is one small glass. Its step scatters from glass to glass by 0.6 to 1.2 V, depending on the layer, so only the mean of many is a prediction. A state's shares are as the DFT code divides it among the atoms, and another division would give other shares.", "zero_of_the_shifts": "The blank only adds HfO₂ to HfO₂, which should shift nothing, yet its vacuum step lies 0.26 ± 0.05 V from that of the stack with no layer, for an unknown cause. So the zero of these shifts is unsure by about that much, and those from the blank were mostly more negative than the measured ones. This layer's mean shift is negative from the blank and positive from the stack with no layer, so the calculation doesn't show which way it moves a threshold.", "threshold_shift_of_all_cells_V": {"mean": -0.252, "standard_error": 0.069, "cells": 127, "mean_from_the_stack_with_no_layer": 0.016}, "r2SCAN": {"vacuum_step_hafnia_less_silica_eV": -0.729, "slab_gap_eV": 2.895, "highest_filled_state_shares": {"Si": 0.0, "O": 0.95, "Hf": 0.05, "In": 0.0, "La": 0.0}, "lowest_empty_state_shares": {"Si": 0.03, "O": 0.55, "Hf": 0.05, "In": 0.36, "La": 0.01}, "threshold_shift_V": -1.292, "largest_force_left_eV_per_angstrom": 0.117, "dopants": {"In": {"effective_coordination_number": 4.25, "oxygen_bond_angstrom": 2.107, "share_of_its_oxygens_on_Si": 0.4, "share_of_its_oxygens_on_Hf": 0.6}, "La": {"effective_coordination_number": 6.34, "oxygen_bond_angstrom": 2.47, "share_of_its_oxygens_on_Si": 0.36, "share_of_its_oxygens_on_Hf": 0.79}}, "Si_O_Si_bridges": 40, "oxygens_on_one_Si": 16, "O_O_bonds": 0}, "structure_from_the_learned_potentials": {"cell_angstrom": [10.5, 10.5, 29.0], "elements": "Si O O Si O O Si O O O O O O O O O O O Si Si O Si O O O O Si Si O O Si O O Si Si O Si O Si Si O O O O Si Si O O O O O O O Si Si O O O Si Si Si O O Si O O O Si O O O Si O Hf Hf O Hf O O O Hf O O Hf O O O O O O Hf Hf Hf O O O O Hf O Hf Hf O O Hf Hf O O Hf O Hf Hf O Hf O Hf O Hf O O O O O Hf O O Hf O O O Hf O O O O O O O O O O O Hf O Hf O In O La In O O La O O In O O O In O In O In O", "tags": "11011001011100100110111101100100010001010000011110010010001101101000101011122212211221222112121122221112122112222112111122112212112121122122111211111111111111111111", "positions_angstrom": [[3.735, 9.788, 11.477], [3.439, 6.682, 9.823], [6.627, 9.704, 5.428], [3.422, 1.24, 15.847], [2.92, 5.763, 12.274], [6.718, 4.893, 7.622], [4.509, 2.993, 8.336], [5.882, 2.946, 9.209], [7.6, 8.615, 7.72], [10.306, 0.469, 12.45], [7.478, 5.344, 16.642], [6.656, 10.172, 9.98], [5.556, 5.339, 5.285], [1.045, 4.351, 5.946], [3.909, 9.761, 9.873], [8.348, 3.036, 8.286], [1.243, 9.675, 5.559], [7.436, 4.936, 10.123], [2.777, 4.052, 12.383], [0.204, 8.68, 6.336], [5.395, 6.142, 11.542], [6.611, 0.116, 11.582], [2.435, 0.137, 11.945], [1.834, 4.092, 13.738], [4.457, 6.346, 7.405], [6.962, 1.711, 11.85], [3.888, 6.724, 11.369], [7.862, 9.688, 6.505], [9.864, 2.401, 6.249], [2.026, 3.582, 10.996], [4.021, 10.445, 8.445], [7.293, 3.114, 5.837], [2.915, 6.08, 5.312], [0.887, 3.018, 9.934], [3.371, 5.82, 8.467], [4.822, 3.277, 6.756], [7.117, 3.914, 8.866], [0.816, 9.275, 10.572], [1.555, 5.878, 6.201], [6.851, 6.303, 10.873], [3.652, 4.265, 8.885], [3.831, 10.454, 5.325], [1.917, 5.953, 7.783], [3.85, 1.557, 8.534], [6.113, 4.17, 6.284], [0.935, 0.239, 11.294], [6.735, 7.53, 9.85], [0.186, 6.398, 12.824], [5.052, 10.485, 12.093], [1.891, 1.73, 6.178], [5.171, 9.845, 7.463], [0.81, 1.416, 10.204], [8.015, 0.734, 6.994], [0.844, 2.901, 6.682], [6.198, 4.323, 16.386], [9.223, 9.119, 5.827], [2.683, 10.059, 7.61], [0.941, 3.118, 8.296], [10.393, 8.461, 9.484], [7.438, 8.89, 9.324], [2.395, 0.167, 6.123], [3.664, 8.224, 11.929], [7.588, 9.725, 12.472], [8.362, 2.306, 6.815], [10.299, 6.9, 9.922], [4.749, 7.971, 5.406], [0.517, 7.113, 5.944], [4.431, 6.442, 5.791], [8.939, 9.089, 9.863], [0.293, 8.938, 7.943], [10.1, 3.85, 10.377], [5.069, 9.499, 5.864], [2.567, 4.931, 19.12], [1.845, 6.578, 14.18], [0.144, 8.881, 19.217], [3.692, 9.052, 21.895], [4.809, 7.304, 22.184], [6.174, 0.301, 23.657], [4.475, 1.655, 14.781], [3.69, 5.557, 21.896], [4.807, 0.303, 22.182], [1.432, 5.68, 15.868], [4.857, 7.204, 19.96], [7.472, 9.046, 23.285], [3.692, 2.055, 21.894], [9.495, 10.366, 15.325], [8.942, 5.55, 21.896], [6.218, 2.047, 21.698], [8.616, 0.297, 23.707], [2.993, 10.141, 15.682], [8.112, 5.898, 19.946], [2.224, 9.051, 23.289], [1.042, 3.783, 15.728], [3.368, 3.804, 23.708], [3.642, 7.188, 14.702], [1.454, 7.442, 18.895], [8.616, 3.795, 23.706], [4.806, 3.805, 22.182], [8.621, 7.298, 23.713], [7.469, 2.046, 23.283], [5.838, 8.912, 18.974], [6.911, 0.01, 18.116], [9.362, 5.835, 18.187], [2.221, 2.053, 23.284], [0.782, 5.624, 19.257], [0.925, 3.803, 23.658], [8.943, 9.046, 21.895], [3.202, 0.284, 18.68], [8.885, 4.004, 12.759], [10.06, 7.298, 22.187], [10.056, 3.798, 22.183], [0.972, 9.042, 21.705], [7.472, 5.547, 23.285], [10.169, 0.265, 20.056], [4.395, 5.384, 19.154], [3.373, 7.305, 23.715], [0.306, 2.096, 19.432], [8.489, 7.084, 14.991], [4.102, 8.993, 18.006], [9.811, 7.128, 20.173], [6.22, 9.044, 21.701], [6.18, 7.298, 23.658], [8.106, 7.365, 16.966], [0.505, 3.796, 17.763], [6.175, 3.801, 23.656], [2.221, 5.553, 23.288], [4.947, 3.778, 20.075], [0.968, 2.047, 21.7], [1.363, 10.064, 18.026], [9.724, 5.525, 11.35], [6.219, 5.548, 21.7], [4.216, 3.414, 12.449], [0.969, 5.547, 21.702], [9.149, 1.942, 18.04], [10.131, 3.93, 20.108], [3.367, 0.304, 23.707], [8.941, 2.046, 21.892], [2.189, 1.827, 19.312], [0.93, 7.298, 23.663], [0.926, 0.303, 23.658], [0.917, 8.298, 14.598], [8.88, 3.907, 17.554], [7.574, 4.186, 19.22], [10.057, 0.297, 22.183], [6.287, 8.219, 16.816], [8.228, 5.114, 14.352], [4.972, 4.874, 17.272], [6.377, 2.064, 19.259], [5.735, 2.546, 13.523], [7.515, 1.705, 14.545], [6.887, 2.942, 16.972], [9.364, 8.612, 13.342], [8.013, 6.538, 11.983], [9.54, 3.84, 15.562], [0.848, 9.798, 16.014], [6.199, 4.328, 14.741], [7.293, 7.4, 19.005], [9.506, 8.644, 17.609], [8.819, 1.872, 12.952], [4.831, 0.137, 19.942], [4.342, 8.475, 16.004], [4.12, 1.361, 17.346], [8.012, 0.847, 16.441], [1.973, 1.995, 15.879]]}, "structure_after_r2SCAN": {"cell_angstrom": [10.5, 10.5, 29.0], "elements": "Si O O Si O O Si O O O O O O O O O O O Si Si O Si O O O O Si Si O O Si O O Si Si O Si O Si Si O O O O Si Si O O O O O O O Si Si O O O Si Si Si O O Si O O O Si O O O Si O Hf Hf O Hf O O O Hf O O Hf O O O O O O Hf Hf Hf O O O O Hf O Hf Hf O O Hf Hf O O Hf O Hf Hf O Hf O Hf O Hf O O O O O Hf O O Hf O O O Hf O O O O O O O O O O O Hf O Hf O In O La In O O La O O In O O O In O In O In O", "tags": "11011001011100100110111101100100010001010000011110010010001101101000101011122212211221222112121122221112122112222112111122112212112121122122111211111111111111111111", "positions_angstrom": [[3.792, 9.716, 11.45], [3.469, 6.704, 9.797], [6.627, 9.704, 5.428], [3.477, 1.04, 15.562], [2.974, 5.63, 12.137], [6.718, 4.893, 7.622], [4.509, 2.993, 8.336], [5.877, 2.964, 9.216], [7.6, 8.615, 7.72], [10.348, 0.405, 12.315], [7.472, 5.141, 16.32], [6.689, 10.147, 9.882], [5.556, 5.339, 5.285], [1.045, 4.351, 5.946], [3.92, 9.712, 9.844], [8.348, 3.036, 8.286], [1.243, 9.675, 5.559], [7.508, 4.929, 10.091], [2.861, 3.92, 12.231], [0.204, 8.68, 6.336], [5.44, 6.055, 11.492], [6.665, 0.035, 11.489], [2.474, 0.021, 11.929], [1.919, 3.94, 13.575], [4.457, 6.346, 7.405], [7.057, 1.611, 11.705], [3.945, 6.661, 11.333], [7.862, 9.688, 6.505], [9.864, 2.401, 6.249], [2.066, 3.458, 10.882], [4.021, 10.445, 8.445], [7.293, 3.114, 5.837], [2.915, 6.08, 5.312], [0.921, 2.846, 9.896], [3.371, 5.82, 8.467], [4.822, 3.277, 6.756], [7.117, 3.914, 8.866], [0.845, 9.109, 10.574], [1.555, 5.878, 6.201], [6.894, 6.277, 10.857], [3.652, 4.265, 8.885], [3.831, 10.454, 5.325], [1.917, 5.953, 7.783], [3.85, 1.557, 8.534], [6.113, 4.17, 6.284], [1.005, 0.111, 11.218], [6.746, 7.498, 9.839], [0.236, 6.142, 12.63], [5.113, 10.439, 12.01], [1.891, 1.73, 6.178], [5.171, 9.845, 7.463], [0.96, 1.229, 10.058], [8.015, 0.734, 6.994], [0.844, 2.901, 6.682], [6.175, 4.141, 16.084], [9.223, 9.119, 5.827], [2.683, 10.059, 7.61], [0.941, 3.118, 8.296], [10.409, 8.355, 9.45], [7.469, 8.843, 9.314], [2.395, 0.167, 6.123], [3.759, 8.155, 11.914], [7.589, 9.568, 12.34], [8.362, 2.306, 6.815], [10.28, 6.778, 9.796], [4.749, 7.971, 5.406], [0.517, 7.113, 5.944], [4.431, 6.442, 5.791], [8.97, 8.994, 9.874], [0.293, 8.938, 7.943], [10.091, 3.555, 10.414], [5.069, 9.499, 5.864], [2.494, 4.629, 18.752], [1.869, 6.341, 14.01], [0.158, 8.621, 18.986], [3.611, 8.789, 21.523], [4.729, 7.041, 21.812], [6.094, 0.038, 23.284], [4.503, 1.286, 14.418], [3.61, 5.294, 21.523], [4.726, 0.04, 21.809], [1.406, 5.479, 15.704], [4.794, 6.955, 19.637], [7.392, 8.783, 22.912], [3.611, 1.792, 21.521], [9.521, 10.111, 15.054], [8.862, 5.287, 21.524], [6.138, 1.784, 21.326], [8.536, 0.034, 23.334], [3.017, 9.936, 15.603], [8.041, 5.607, 19.606], [2.144, 8.788, 22.916], [1.053, 3.576, 15.506], [3.287, 3.542, 23.336], [3.684, 6.922, 14.483], [1.476, 7.176, 18.692], [8.536, 3.532, 23.333], [4.726, 3.542, 21.809], [8.541, 7.036, 23.34], [7.389, 1.783, 22.91], [5.823, 8.665, 18.746], [6.915, -0.259, 17.885], [9.34, 5.56, 17.861], [2.141, 1.79, 22.912], [0.737, 5.371, 18.953], [0.845, 3.54, 23.285], [8.863, 8.783, 21.523], [3.21, 0.022, 18.24], [8.796, 3.892, 12.565], [9.98, 7.035, 21.815], [9.976, 3.535, 21.81], [0.892, 8.779, 21.332], [7.391, 5.284, 22.912], [10.122, 0.018, 19.71], [4.298, 5.159, 18.815], [3.293, 7.042, 23.342], [0.302, 1.833, 19.096], [8.626, 6.934, 14.767], [4.133, 8.696, 17.718], [9.732, 6.881, 19.815], [6.14, 8.782, 21.328], [6.099, 7.036, 23.286], [8.136, 7.16, 16.706], [0.474, 3.483, 17.472], [6.095, 3.538, 23.284], [2.141, 5.29, 22.915], [4.867, 3.556, 19.712], [0.888, 1.784, 21.328], [1.353, 9.766, 17.765], [9.716, 5.336, 11.199], [6.139, 5.285, 21.327], [4.29, 3.272, 12.247], [0.889, 5.284, 21.33], [9.115, 1.665, 17.704], [10.048, 3.669, 19.746], [3.287, 0.041, 23.334], [8.861, 1.783, 21.52], [2.177, 1.519, 18.948], [0.85, 7.035, 23.291], [0.845, 0.04, 23.285], [1.01, 8.11, 14.322], [8.846, 3.629, 17.235], [7.515, 3.914, 18.866], [9.977, 0.034, 21.81], [6.364, 8.06, 16.458], [8.222, 5.01, 14.147], [4.943, 4.7, 16.949], [6.248, 1.834, 18.869], [5.784, 2.36, 13.331], [7.548, 1.483, 14.366], [6.844, 2.75, 16.641], [9.426, 8.467, 13.1], [8.075, 6.474, 11.94], [9.562, 3.615, 15.247], [0.84, 9.521, 15.79], [6.169, 4.16, 14.445], [7.234, 7.123, 18.689], [9.536, 8.415, 17.348], [8.887, 1.799, 12.84], [4.751, -0.109, 19.601], [4.418, 8.248, 15.721], [4.212, 1.227, 17.043], [8.02, 0.517, 16.199], [2.052, 1.822, 15.578]]}, "run_times": ["melt and quench of 2 cells with the learned potential PET-MAD, 64 runs (164 atoms): 2,007 to 5,425 s each on 4 vCPUs (AMD EPYC, Intel Xeon).", "r²SCAN relaxation, 127 runs (164 atoms): 134 to 1,088 s each on 16 vCPUs (AMD EPYC, Intel Xeon).", "HSE06 single point, 4 runs (164 atoms): 428 to 749 s each on 16 vCPUs (AMD EPYC)."]}